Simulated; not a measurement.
{"material": "amorphous SiO₂/largely crystalline HfO₂ with an oxide layer of 50% Sr and 50% Zr, at 10.9×10¹⁴ cations/cm²", "family": "thinner and thicker dipole layers between amorphous silica and largely crystalline hafnia", "design": {"dopant": "Zr", "codopant": "Sr", "share": 50, "cations": 12}, "added_cations_1e14_per_cm2": {"Sr": 5.44, "Zr": 5.44}, "method": "Learned potentials made this structure. NEP89 quenched the two films, and PET-MAD relaxed them, and then, with every mass set to 25 u, melted the middle of the stack at 5000 K, held it at 3200 K for 4.5 ps, cooled it to 1400 K in 9 ps and then to 100 K, and relaxed it. r²SCAN at 500 eV (PAW, Γ point, dipole correction) then relaxed it for up to 12 steps, towards 0.12 eV/Å. Atoms tagged 0 stayed where the potentials put them, and those tagged 2 moved as one body. The undoped stacks' and crystalline oxides' values were calculated beforehand in the DFT code, with the same PAW files. A threshold shift is the vacuum step of a blank, which is the same stack with a layer of HfO₂, less this stack's. The blank's layer has as many cations as this one. What HSE06 adds to the blank is taken from a blank with eight. No cell was tested for whether bonds still join the silica to the hafnia.", "check_against_measurements": "At this dose the method failed its check. With La, Al and Y, mean shifts from the blank were 0.37 V off, where predicting no shift gives 0.29, though the three came out in the measured order. From the stack with no layer, which wasn't the check's zero, they were 0.20 V off. The measured values were interpolated or scaled from other doses, and the other elements and quantities are unchecked at this one. Measured with Sr alone, in other stacks: the most negative of five caps of unknown dose (Kirsch et al., Applied Physics Letters, 2008), whose shifts were 0.25 to 0.6 V in size (Sivasubramani et al., VLSI Symposium 2007). No measured shift was compared for Zr.", "limits": "There is no silicon channel, gate metal or fixed charge, and the layer was put at the interface by hand. The potentials have no explicit long-range electrostatics. PET-MAD's energies favour large dipoles more than r²SCAN's do, so it probably exaggerates differences between layers. The slab's free faces can set its gap. The melt's height is fixed by an assumed volume for each oxide, which the added thickness mostly repeats.", "note": "This is one small glass. Its step scatters from glass to glass by 0.6 to 1.2 V, depending on the layer, so only the mean of many is a prediction. A state's shares are as the DFT code divides it among the atoms, and another division would give other shares.", "zero_of_the_shifts": "The blank only adds HfO₂ to HfO₂, which should shift nothing, yet its vacuum step lies 0.41 ± 0.05 V from that of the stack with no layer, for an unknown cause. So the zero of these shifts is unsure by about that much, and those from the blank were mostly more negative than the measured ones.", "threshold_shift_of_all_cells_V": {"mean": -0.906, "standard_error": 0.074, "cells": 127, "mean_from_the_stack_with_no_layer": -0.501}, "r2SCAN": {"vacuum_step_hafnia_less_silica_eV": -0.551, "slab_gap_eV": 3.907, "highest_filled_state_shares": {"O": 0.92, "Si": 0.01, "Hf": 0.0, "Zr": 0.01, "Sr": 0.07}, "lowest_empty_state_shares": {"O": 0.66, "Si": 0.15, "Hf": 0.03, "Zr": 0.07, "Sr": 0.1}, "threshold_shift_V": -1.288, "largest_force_left_eV_per_angstrom": 2.326, "dopants": {"Sr": {"effective_coordination_number": 4.96, "oxygen_bond_angstrom": 2.536, "share_of_its_oxygens_on_Si": 0.36, "share_of_its_oxygens_on_Hf": 0.41}, "Zr": {"effective_coordination_number": 5.23, "oxygen_bond_angstrom": 2.086, "share_of_its_oxygens_on_Si": 0.21, "share_of_its_oxygens_on_Hf": 0.66}}, "Si_O_Si_bridges": 44, "oxygens_on_one_Si": 8, "O_O_bonds": 0}, "structure_from_the_learned_potentials": {"cell_angstrom": [10.5, 10.5, 30.0], "elements": "O O O O O Si Si O O O O O O O Si O O Si O O O Si Si Si Si O O Si O O O Si O Si O O O O O O O Si O O O Si O Si O O Si Si O O Si O Si O O Si Si O O O Si O Si O O Si O Si O O O O Hf Hf O Hf Hf O O O O O O O O Hf O O Hf Hf O Hf O Hf Hf O O O Hf O Hf Hf O Hf O Hf O O O O Hf O Hf Hf O Hf O Hf O Hf O O O O O O O O O O O O O O O Hf Hf Hf O O Zr Zr Sr Zr O O O O O O O O Zr O O Sr O Sr Sr O O O O Sr O O O Zr Zr Sr", "tags": "000100001100000111100001011101001111100100100110101111101101001110011110211212212211111222212122211111211222112122121222111211122212112221212112111111111111111111111111111111", "positions_angstrom": [[8.595, 2.858, 5.031], [7.49, 2.323, 7.341], [4.572, 2.184, 7.626], [5.0, 6.445, 11.544], [8.938, 7.068, 8.282], [7.246, 3.088, 5.932], [4.482, 1.883, 6.036], [7.182, 4.684, 6.215], [7.734, 3.175, 11.852], [4.935, 0.363, 9.31], [0.291, 10.341, 7.696], [3.583, 8.041, 5.579], [9.866, 8.601, 5.989], [5.073, 6.066, 6.143], [10.054, 2.414, 5.633], [0.102, 4.898, 12.027], [2.4, 6.369, 11.727], [4.934, 2.007, 9.173], [2.11, 1.726, 12.01], [5.875, 2.416, 5.352], [7.478, 7.368, 6.181], [3.532, 6.531, 6.183], [8.811, 2.454, 8.263], [5.63, 7.875, 10.956], [6.568, 6.095, 6.718], [8.744, 3.622, 9.331], [2.568, 10.129, 10.344], [1.952, 0.073, 11.792], [2.935, 6.519, 7.704], [3.569, 5.084, 9.678], [10.207, 0.818, 5.295], [3.209, 9.513, 6.167], [0.358, 10.239, 11.924], [9.945, 8.946, 11.505], [3.609, 4.11, 12.097], [1.642, 8.588, 15.181], [9.012, 1.137, 9.193], [2.65, 5.409, 5.37], [6.499, 6.269, 8.339], [3.645, 2.445, 10.05], [4.184, 0.282, 5.791], [2.167, 3.931, 5.91], [1.069, 5.723, 9.58], [8.343, 9.506, 7.808], [10.048, 2.59, 7.243], [7.698, 6.63, 9.332], [5.909, 8.81, 12.268], [9.527, 10.202, 8.705], [7.616, 5.415, 10.442], [0.786, 3.398, 5.207], [3.676, 5.508, 11.234], [2.229, 10.084, 14.724], [9.697, 9.23, 9.954], [4.497, 8.417, 9.939], [0.847, 6.025, 11.215], [2.064, 4.099, 7.545], [3.762, 9.708, 9.272], [3.695, 10.296, 15.253], [1.741, 9.798, 5.571], [7.513, 3.777, 10.367], [8.673, 8.107, 7.013], [3.147, 9.31, 7.769], [0.102, 7.471, 11.57], [8.647, 8.859, 12.486], [7.224, 9.231, 13.239], [3.262, 2.797, 5.506], [2.335, 5.307, 8.616], [7.094, 7.831, 10.249], [7.185, 0.321, 13.488], [3.512, 2.54, 11.652], [7.318, 5.74, 15.656], [0.245, 10.005, 6.105], [4.117, 2.727, 24.902], [5.245, 2.656, 21.262], [5.197, 4.48, 19.468], [1.676, 2.726, 24.963], [9.059, 1.004, 20.781], [2.825, 4.476, 24.537], [9.325, 7.975, 22.948], [1.292, 9.776, 19.599], [0.236, 6.225, 23.438], [9.366, 9.73, 24.899], [5.231, 6.268, 21.338], [2.474, 4.475, 19.217], [0.871, 9.794, 17.502], [5.25, 9.731, 21.231], [2.712, 9.735, 21.088], [9.365, 2.73, 24.901], [6.924, 2.728, 24.956], [2.824, 0.975, 24.536], [6.605, 0.978, 23.138], [7.999, 6.259, 21.154], [8.071, 4.477, 24.53], [3.812, 4.452, 20.861], [1.675, 9.724, 24.961], [0.238, 2.727, 23.432], [9.328, 0.984, 22.945], [5.643, 4.406, 16.21], [3.9, 0.973, 20.787], [8.029, 9.649, 20.871], [6.569, 3.112, 17.476], [7.683, 1.057, 19.274], [2.824, 7.974, 24.538], [5.183, 0.959, 19.178], [4.054, 7.08, 17.589], [5.486, 6.228, 23.428], [6.601, 4.478, 23.139], [8.072, 7.976, 24.53], [6.974, 9.61, 17.407], [6.516, 2.78, 19.516], [4.077, 0.978, 22.951], [2.733, 6.269, 20.998], [6.925, 6.228, 24.954], [4.118, 9.73, 24.908], [9.111, 4.502, 20.835], [4.076, 7.982, 22.951], [3.872, 8.051, 20.87], [8.074, 0.978, 24.528], [1.353, 0.976, 23.147], [0.24, 9.725, 23.432], [0.033, 6.272, 21.255], [1.305, 6.18, 19.566], [2.417, 0.971, 19.28], [5.487, 2.727, 23.429], [10.433, 4.588, 19.277], [6.406, 3.264, 14.607], [10.498, 2.731, 21.229], [1.351, 4.478, 23.151], [1.677, 6.225, 24.969], [4.12, 6.228, 24.905], [0.01, 9.697, 21.206], [6.925, 9.728, 24.956], [5.162, 7.903, 19.304], [2.732, 2.718, 21.055], [9.322, 4.483, 22.946], [4.073, 4.481, 22.948], [9.366, 6.227, 24.91], [0.913, 2.77, 17.478], [1.353, 7.972, 23.15], [9.13, 7.918, 20.723], [5.486, 9.728, 23.433], [6.498, 6.162, 19.723], [7.985, 2.769, 21.038], [6.602, 7.978, 23.139], [0.56, 7.971, 16.848], [1.278, 2.75, 19.562], [10.407, 2.822, 13.517], [7.134, 7.683, 16.645], [4.157, 3.143, 16.162], [4.727, 1.785, 12.366], [9.174, 1.857, 15.859], [7.754, 4.553, 19.29], [2.63, 8.073, 19.121], [6.197, 2.929, 9.754], [0.033, 7.883, 19.14], [1.151, 0.781, 14.981], [0.114, 1.129, 16.812], [7.749, 7.736, 19.061], [10.428, 4.561, 15.036], [4.286, 7.937, 14.28], [4.078, 5.882, 15.915], [2.149, 4.354, 16.151], [8.946, 4.088, 16.972], [2.572, 9.809, 13.063], [10.368, 0.99, 19.199], [5.928, 6.157, 17.682], [4.958, 8.322, 16.511], [5.236, 1.001, 16.623], [1.767, 6.456, 17.421], [7.008, 8.323, 14.537], [9.239, 7.615, 16.254], [6.612, 9.76, 19.366], [6.508, 2.152, 13.114], [9.11, 6.223, 14.031]]}, "structure_after_r2SCAN": {"cell_angstrom": [10.5, 10.5, 30.0], "elements": "O O O O O Si Si O O O O O O O Si O O Si O O O Si Si Si Si O O Si O O O Si O Si O O O O O O O Si O O O Si O Si O O Si Si O O Si O Si O O Si Si O O O Si O Si O O Si O Si O O O O Hf Hf O Hf Hf O O O O O O O O Hf O O Hf Hf O Hf O Hf Hf O O O Hf O Hf Hf O Hf O Hf O O O O Hf O Hf Hf O Hf O Hf O Hf O O O O O O O O O O O O O O O Hf Hf Hf O O Zr Zr Sr Zr O O O O O O O O Zr O O Sr O Sr Sr O O O O Sr O O O Zr Zr Sr", "tags": "000100001100000111100001011101001111100100100110101111101101001110011110211212212211111222212122211111211222112122121222111211122212112221212112111111111111111111111111111111", "positions_angstrom": [[8.595, 2.858, 5.031], [7.49, 2.323, 7.341], [4.572, 2.184, 7.626], [5.078, 6.497, 11.53], [8.938, 7.068, 8.282], [7.246, 3.088, 5.932], [4.482, 1.883, 6.036], [7.182, 4.684, 6.215], [7.746, 2.933, 11.635], [5.061, 0.375, 9.241], [0.291, 10.341, 7.696], [3.583, 8.041, 5.579], [9.866, 8.601, 5.989], [5.073, 6.066, 6.143], [10.054, 2.414, 5.633], [0.294, 4.876, 12.015], [2.464, 6.454, 11.607], [5.004, 2.021, 9.153], [2.379, 1.689, 12.11], [5.875, 2.416, 5.352], [7.478, 7.368, 6.181], [3.532, 6.531, 6.183], [8.811, 2.454, 8.263], [5.754, 7.928, 11.006], [6.568, 6.095, 6.718], [8.794, 3.673, 9.257], [2.692, 10.205, 10.255], [2.256, 0.05, 11.784], [2.935, 6.519, 7.704], [3.58, 5.087, 9.663], [10.207, 0.818, 5.295], [3.209, 9.513, 6.167], [0.678, 10.163, 11.96], [10.165, 8.975, 11.474], [3.673, 4.218, 12.116], [2.546, 8.322, 15.051], [8.992, 1.134, 9.188], [2.65, 5.409, 5.37], [6.499, 6.269, 8.339], [3.803, 2.439, 10.148], [4.184, 0.282, 5.791], [2.167, 3.931, 5.91], [1.046, 5.734, 9.512], [8.343, 9.506, 7.808], [10.048, 2.59, 7.243], [7.711, 6.609, 9.334], [6.181, 8.754, 12.36], [9.527, 10.202, 8.705], [7.625, 5.385, 10.427], [0.786, 3.398, 5.207], [3.75, 5.575, 11.199], [3.046, 9.852, 14.556], [9.849, 9.273, 9.942], [4.635, 8.492, 9.975], [0.939, 6.025, 11.146], [2.064, 4.099, 7.545], [3.875, 9.73, 9.237], [4.55, 10.038, 14.978], [1.741, 9.798, 5.571], [7.547, 3.754, 10.291], [8.673, 8.107, 7.013], [3.147, 9.31, 7.769], [0.168, 7.439, 11.539], [8.863, 9.04, 12.4], [7.515, 9.255, 13.274], [3.262, 2.797, 5.506], [2.335, 5.307, 8.616], [7.186, 7.839, 10.24], [7.448, 0.334, 13.607], [3.724, 2.619, 11.75], [8.469, 5.734, 15.68], [0.245, 10.005, 6.105], [5.454, 2.565, 24.873], [6.531, 2.505, 21.219], [6.435, 4.348, 19.421], [3.013, 2.564, 24.934], [10.333, 0.85, 20.768], [4.162, 4.313, 24.508], [10.662, 7.813, 22.919], [2.562, 9.602, 19.574], [1.574, 6.063, 23.409], [10.703, 9.568, 24.87], [6.515, 6.092, 21.316], [3.749, 4.33, 19.184], [2.129, 9.583, 17.468], [6.542, 9.58, 21.19], [3.991, 9.58, 21.051], [10.702, 2.568, 24.872], [8.261, 2.566, 24.927], [4.161, 0.813, 24.507], [7.942, 0.816, 23.109], [9.275, 6.084, 21.127], [9.408, 4.315, 24.501], [5.098, 4.3, 20.85], [3.012, 9.562, 24.932], [1.575, 2.565, 23.404], [10.665, 0.822, 22.916], [6.888, 4.24, 16.054], [5.162, 0.818, 20.774], [9.3, 9.54, 20.927], [7.654, 3.01, 17.454], [8.943, 0.877, 19.24], [4.161, 7.812, 24.51], [6.415, 0.83, 19.156], [5.165, 6.844, 17.71], [6.823, 6.066, 23.399], [7.938, 4.316, 23.11], [9.409, 7.814, 24.502], [7.905, 9.442, 17.385], [7.751, 2.604, 19.467], [5.414, 0.816, 22.922], [3.989, 6.081, 20.999], [8.262, 6.066, 24.925], [5.455, 9.568, 24.879], [10.374, 4.335, 20.822], [5.413, 7.819, 22.922], [5.104, 7.863, 20.893], [9.411, 0.816, 24.499], [2.69, 0.814, 23.118], [1.577, 9.563, 23.403], [1.308, 6.102, 21.222], [2.542, 6.008, 19.572], [3.697, 0.792, 19.231], [6.824, 2.565, 23.4], [11.686, 4.393, 19.232], [8.051, 3.559, 14.463], [11.786, 2.566, 21.194], [2.688, 4.316, 23.122], [3.014, 6.063, 24.94], [5.457, 6.066, 24.876], [1.301, 9.536, 21.164], [8.262, 9.566, 24.927], [6.343, 7.731, 19.32], [4.006, 2.556, 21.015], [10.659, 4.321, 22.917], [5.41, 4.319, 22.92], [10.703, 6.065, 24.881], [2.314, 2.53, 17.424], [2.69, 7.81, 23.121], [10.367, 7.778, 20.728], [6.823, 9.566, 23.404], [7.754, 6.024, 19.698], [9.251, 2.601, 20.994], [7.939, 7.816, 23.11], [1.656, 7.775, 16.86], [2.562, 2.601, 19.527], [10.904, 2.647, 13.836], [8.184, 7.587, 16.565], [5.519, 2.799, 15.313], [5.018, 2.075, 12.519], [10.324, 1.81, 16.026], [8.996, 4.396, 19.273], [3.784, 7.829, 19.19], [6.243, 3.008, 9.582], [1.214, 7.69, 19.098], [2.017, 0.532, 14.993], [1.257, 0.958, 16.933], [8.94, 7.698, 19.167], [11.555, 4.534, 15.073], [5.008, 7.586, 14.448], [5.26, 5.624, 16.035], [3.358, 4.089, 15.952], [10.132, 4.044, 17.014], [3.056, 9.734, 12.886], [11.632, 0.83, 19.164], [7.151, 6.109, 17.668], [5.636, 8.274, 16.635], [6.015, 0.521, 16.656], [2.9, 6.272, 17.373], [7.552, 8.29, 14.554], [10.255, 7.651, 16.265], [7.845, 9.599, 19.422], [6.832, 2.228, 13.337], [10.14, 6.176, 14.106]]}, "run_times": ["melt and quench of 2 cells with the learned potential PET-MAD, 64 runs (174 atoms): 2,868 to 5,263 s each on 4 vCPUs (AMD EPYC, Intel Xeon).", "r²SCAN relaxation, 127 runs (174 atoms): 126 to 1,047 s each on 16 vCPUs (AMD EPYC, Intel Xeon).", "HSE06 single point, 4 runs (174 atoms): 421 to 773 s each on 16 vCPUs (AMD EPYC)."]}